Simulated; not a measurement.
{"formula": "TlSrPO4", "space_group": "P2_1/m", "property": "band gap", "method": {"name": "HSE06, without phonons or spin–orbit coupling, but for the values that name the coupling", "program": "dft", "known_error": "In our tests on 56 compounds of Tl, Pb or Bi, HSE06 without spin–orbit coupling missed the measured gap by 0.5 eV on average, and was usually too wide."}, "notes": ["The change that spin–orbit coupling makes to the gap is from HSE06 made self-consistent with it.", "In our tests on 16 gaps under 4 eV, HSE06 with the coupling was 0.2 eV narrower than measured on average, and it can be 1 eV narrower in an ionic crystal.", "Coordinates of k are in the reciprocal axes of the conventional cell."], "values": {"band_gap_eV": 5.48, "gap_type": "indirect, but nearly direct", "valence_top_at": "zone-boundary point k = (0, 0.5, 0.5)", "conduction_bottom_at": "zone-boundary point k = (0.5, 0.5, 0)", "least_direct_gap_eV": 5.5, "least_direct_gap_at": "zone-boundary point k = (0.5, 0.5, 0)", "band_gap_with_spin_orbit_eV": 5.27, "least_direct_gap_with_spin_orbit_eV": 5.28}, "structure": {"cell": {"a": 6.137, "b": 5.413, "c": 7.454, "beta": 105.77}, "sites": [["Tl", "2e", 0.25, 0.25, 0.0832], ["Sr", "2e", 0.2484, 0.25, 0.5865], ["P", "2e", 0.7708, 0.25, 0.6625], ["O", "2e", 0.6312, 0.25, 0.8055], ["O", "2e", 0.6118, 0.25, 0.4617], ["O", "4f", 0.0733, 0.5199, 0.3106]], "relaxed_in": "r²SCAN+rVV10", "starting_structure": "a calculated one from the Alexandria database"}, "ground_state": {"method": "r²SCAN+rVV10", "program": "dft", "energy_above_hull_meV_per_atom": 84, "band_gap_eV": 4.63, "band_gap_with_spin_orbit_eV": 4.41, "magnetic_order": "none"}, "run_times": {"this_property": ["HSE06 single point with band energies, 2 runs (14 atoms): 19 s (18 k-points, bands at 4 k-points) and 28 s (24 k-points, bands at 9 k-points) on 16 vCPUs (Intel Xeon).", "HSE06+SOC single point with band energies (14 atoms, 18 k-points, bands at 4 k-points): 2.1 min on 16 vCPUs (Intel Xeon).", "Together these used 47 vCPU-minutes."]}}